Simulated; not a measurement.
{"formula": "RhTaO4", "space_group": "I4_1md", "property": "Seebeck coefficient against doping and temperature", "of": {"carriers": "holes"}, "method": {"name": "Boltzmann equation at a constant relaxation time, on r²SCAN's bands with spin–orbit coupling", "program": "The DFT code and BoltzTraP2 26.3.1", "known_error": "In our only tests with gaps over 1 eV in r²SCAN, on three oxides and TiCoSb, whose gaps reach 2.2 eV, it fell short of all 14 measured coefficients, typically by a third."}, "notes": ["BoltzTraP2 interpolated the bands from 107 k-points that symmetry leaves distinct, and misses further points near the edges by about 2 meV.", "Each mass is that of one parabolic band with as many holes and the same conductivity or Seebeck coefficient. Those are of the holes alone, and count the undoped crystal's own among them.", "The values without an axis are for grains of all orientations side by side.", "While one sign of carrier conducts, the coefficient depends on how the relaxation time changes with energy, and not on its length. The second set of values has scattering in proportion to the density of states, which in doped crystals missed measurements by more, nearly always falling short, and sometimes had the wrong sign.", "Doping only moves the Fermi level in the static crystal's bands, which is crude at 10²¹ per cm³. Phonon drag and polarons are left out, and whether the crystal can be so doped or so heated isn't calculated.", "The remaining notes are on the crystal's structure and ground state.", "In our tests on compounds of Rh, Ir, Pd, Pt or Au with oxygen or a halogen, the gap in r²SCAN was typically 30 to 50% narrower than HSE06's, which may itself be too wide."], "caution": "Some of these results are doubtful; see the notes after them.", "values": {"net_doping_per_cm3": [1e+18, 1e+19, 1e+20, 1e+21], "seebeck_coefficient_microvolt_per_K": {"300 K": [611, 413, 222, 73], "600 K": [702, 504, 308, 130], "900 K": [706, 560, 364, 177]}, "seebeck_coefficient_with_scattering_by_density_of_states_microvolt_per_K": {"300 K": [557, 360, 173, 32], "600 K": [642, 444, 249, 69], "900 K": [663, 497, 300, 111]}, "seebeck_coefficient_by_axis_microvolt_per_K": {"a": {"300 K": [610, 413, 221, 71], "600 K": [700, 502, 306, 128], "900 K": [711, 560, 363, 178]}, "c": {"300 K": [612, 414, 223, 75], "600 K": [705, 507, 311, 134], "900 K": [696, 561, 364, 176]}}, "conductivity_over_relaxation_time_1e18_per_ohm_m_s": {"300 K": [0.017, 0.17, 1.7, 15], "600 K": [0.014, 0.14, 1.4, 12], "900 K": [0.011, 0.11, 1.0, 9.0]}, "conductivity_over_relaxation_time_by_axis_1e18_per_ohm_m_s": {"a": {"300 K": [0.016, 0.16, 1.6, 14], "600 K": [0.014, 0.14, 1.3, 11], "900 K": [0.011, 0.1, 0.99, 8.4]}, "c": {"300 K": [0.018, 0.18, 1.8, 16], "600 K": [0.016, 0.16, 1.5, 13], "900 K": [0.013, 0.12, 1.2, 10]}}, "undoped_seebeck_coefficient_microvolt_per_K": {"600 K": 197, "900 K": 143}, "undoped_seebeck_coefficient_with_scattering_by_density_of_states_microvolt_per_K": {"600 K": 470, "900 K": 318}, "undoped_seebeck_coefficient_by_axis_microvolt_per_K": {"a": {"600 K": 281, "900 K": 196}, "c": {"600 K": 70, "900 K": 62}}, "undoped_conductivity_over_relaxation_time_1e18_per_ohm_m_s": {"600 K": 3.3e-05, "900 K": 0.0038}, "undoped_conductivity_over_relaxation_time_by_axis_1e18_per_ohm_m_s": {"a": {"600 K": 3e-05, "900 K": 0.0034}, "c": {"600 K": 4e-05, "900 K": 0.0045}}, "undoped_carriers_of_each_sign_per_cm3": {"600 K": 1400000000000000.0, "900 K": 2.1e+17}, "fermi_level_below_the_valence_band_top_eV": {"300 K": [-0.12, -0.06, 0.01, 0.13], "600 K": [-0.3, -0.18, -0.06, 0.1], "900 K": [-0.51, -0.33, -0.15, 0.05]}, "conductivity_mass_in_electron_masses": {"300 K": [1.7, 1.7, 1.7, 1.9], "600 K": [2.0, 2.0, 2.0, 2.4], "900 K": [2.7, 2.7, 2.7, 3.1]}, "seebeck_mass_in_electron_masses": {"300 K": [2.5, 2.5, 2.5, 2.5], "600 K": [2.5, 2.5, 2.5, 2.5], "900 K": [2.6, 2.6, 2.6, 2.6]}, "highest_power_factor_over_relaxation_time_1e10_W_per_m_K2_s": {"300 K": 9.7, "600 K": 21, "900 K": 28}, "doping_at_that_power_factor_per_cm3": {"300 K": 3e+20, "600 K": 6e+20, "900 K": 1e+21}, "seebeck_coefficient_at_that_power_factor_microvolt_per_K": {"300 K": 140, "600 K": 165, "900 K": 177}, "gap_of_these_bands_eV": 1.31}, "structure": {"cell": {"a": 6.681, "c": 6.031}, "sites": [["Rh", "4a", 0, 0, 0], ["Ta", "4a", 0, 0, 0.4871], ["O", "8b", 0, 0.1972, 0.7416], ["O", "8b", 0, 0.2016, 0.2599]], "relaxed_in": "r²SCAN", "starting_structure": "a calculated one from the Materials Project"}, "ground_state": {"method": "r²SCAN", "program": "dft", "energy_above_hull_meV_per_atom": 12, "magnetic_order": "none"}, "notes_on_the_results": {"notes": ["The undoped crystal's own electrons and holes change the coefficient by 10 μV/K or more up to 10¹⁸ per cm³ at 900 K, and the second set's often at heavier doping and lower temperature too. Those values hang on the gap, and on giving electrons and holes the same relaxation time. r²SCAN usually makes a gap too narrow. HSE06 gives these bands a gap of 2.72 eV.", "The bands have a gap of 1.31 eV, against a gap of 1.34 eV without spin–orbit coupling.", "Within 0.3 eV of their top, the valence bands have maxima at a point near k = (0, 0, 0.67) (2 valleys) and at the zone-boundary point k = (0.5, 0.5, 0) (2 valleys, 0.24 eV lower). Here k is in the reciprocal axes of the conventional cell. Valleys with a barrier of under 15 meV between them count as one.", "The undoped values hang on the gap, and the coefficient above all on the assumption that electrons and holes have the same relaxation time. At 600 K they hold only for a perfect crystal, since a real one's defects can outnumber so few carriers. At 600 K the coefficient can be tens of μV/K off, since the sums count no state over 18 kT from the Fermi level. At 300 K the gap is too wide for the sums to give them.", "The highest power factor is sought among the dopings of 10¹⁷ to 10²¹ per cm³ that give the coefficient the carriers' own sign, and leave the Fermi level within 0.5 eV of the gap. At 900 K it is still rising at one of those limits.", "The remaining notes are on the crystal's structure and ground state.", "The crystal lies 12 meV per atom above another structure of this formula, one from our own calculations in space group P-42_1m."]}, "run_times": {"this_property": ["r²SCAN+SOC single point with band energies, 2 runs (12 atoms, 4×4×4 k-mesh): 12 s (bands at 36 k-points) and 21 s (bands at 86 k-points) on 16 vCPUs (AMD EPYC).", "r²SCAN+SOC single point with band energies (12 atoms, 4×4×4 k-mesh, bands at 13 k-points): 20 s on 4 vCPUs (AMD EPYC).", "BoltzTraP2, band interpolation and Boltzmann transport (12 atoms, 18 bands, 107 irreducible k-points): 13 s on 4 vCPUs (AMD EPYC).", "BoltzTraP2, band interpolation and search for valleys (12 atoms, 18 bands, 107 irreducible k-points): 4 s on 4 vCPUs (AMD EPYC).", "Together these used 11 vCPU-minutes."]}}